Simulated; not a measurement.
{"formula": "ScCo6Ga5", "space_group": "Cmmm", "property": "electric field gradients and quadrupole couplings", "method": {"name": "r²SCAN", "program": "dft", "known_error": "In our tests on 74 crystals, none a known magnet or with a U, 83 quadrupole couplings lay typically 10% from the measured ones, but small ones can be far off, and in four salts with nearly degenerate d orbitals Fe's Mössbauer splittings were mostly 1.6 to 3 times too large."}, "notes": ["The gradients are for atoms at rest. Vzz is the tensor's principal value of largest size. A coupling is the size of eQVzz/h, for the isotope's tabulated quadrupole moment Q (Stone, IAEA, INDC(NDS)-0833, 2021). A site's number counts its element's sites in the structure's order.", "The gradients are those of the magnetic state, whose order, uneven filling of the orbitals or slight distortion can give a site a gradient or an asymmetry that the structure's symmetry forbids. Where it makes a site's atoms differ, the largest is given. An NQR line leaves out the hyperfine field of that order, which would split it.", "The remaining notes are on the crystal's structure and ground state.", "r²SCAN puts the magnetic metals Cr, Fe and Co too low in energy beside many of their compounds, so one that has been made can seem unstable, most of all where that element is among its competing phases.", "r²SCAN can give a metal moments that are too large, or that the real one lacks, and can choose the wrong order."], "caution": "Some of these results are doubtful; see the notes after them.", "values": {"sites": {"Sc": {"Vzz_1e21_V_per_m2": -0.06, "asymmetry": 0.7, "isotope": "45Sc", "quadrupole_coupling_size_MHz": 0.333, "highest_NQR_line_MHz": 0.068}, "Co1": {"Vzz_1e21_V_per_m2": -2.08, "asymmetry": 0.19, "isotope": "59Co", "quadrupole_coupling_size_MHz": 21.1, "highest_NQR_line_MHz": 4.51}, "Co2": {"Vzz_1e21_V_per_m2": -0.6, "asymmetry": 0.96, "isotope": "59Co", "quadrupole_coupling_size_MHz": 6.11, "highest_NQR_line_MHz": 1.18}, "Ga1": {"Vzz_1e21_V_per_m2": -4.26, "asymmetry": 0.75, "Vzz_axis": "along c", "isotope": "69Ga", "quadrupole_coupling_size_MHz": 17.6, "highest_NQR_line_MHz": 9.6}, "Ga2": {"Vzz_1e21_V_per_m2": 3.06, "asymmetry": 0.1, "Vzz_axis": "along c", "isotope": "69Ga", "quadrupole_coupling_size_MHz": 12.7, "highest_NQR_line_MHz": 6.34}, "Ga3": {"Vzz_1e21_V_per_m2": -1.62, "asymmetry": 0.73, "Vzz_axis": "along b", "isotope": "69Ga", "quadrupole_coupling_size_MHz": 6.7, "highest_NQR_line_MHz": 3.64}}}, "structure": {"cell": {"a": 4.134, "b": 12.415, "c": 5.695}, "sites": [["Sc", "2a", 0, 0, 0], ["Co", "4l", 0, 0.5, 0.2654], ["Co", "8n", 0, 0.1717, 0.2566], ["Ga", "2d", 0, 0, 0.5], ["Ga", "4i", 0, 0.3363, 0], ["Ga", "4j", 0, 0.3348, 0.5]], "relaxed_in": "r²SCAN", "starting_structure": "a calculated one from the Alexandria database"}, "ground_state": {"method": "r²SCAN", "program": "dft", "energy_above_hull_meV_per_atom": 39, "magnetic_order": "antiferromagnetic"}, "notes_on_the_results": {"notes": ["By Löwdin's projections, Ga1's p orbital along the axis of Vzz holds 0.95 electrons, and the two across it 0.81 each on average; Ga2's p orbital along the axis of Vzz holds 0.78 electrons, and the two across it 0.88 each on average; Ga3's p orbital along the axis of Vzz holds 0.84 electrons, and the two across it 0.81 each on average. These counts move charge from anions to cations, so they compare only between sites with like neighbours, and to about 0.03 electron. In our tests an imbalance of under 0.2 electron followed the gradient poorly.", "At Sc, Co1 and Co2, a coarser mesh of k-points may change the gradient by up to a quarter, or by 0.04 × 10²¹ V/m² where it is small.", "Where the asymmetry is near 1, Vzz's sign and axis say little."]}, "run_times": {"this_property": ["r²SCAN single point with electric field gradients, 2 runs (12 atoms, spin-polarised): 89 s (576 k-points) and 3.5 min (1,200 k-points) on 16 vCPUs (AMD EPYC).", "r²SCAN single point (12 atoms, 576 k-points, spin-polarised): 1.7 min on 16 vCPUs (AMD EPYC).", "Together these used 1.8 vCPU-hours."]}}